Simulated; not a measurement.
{"fragment": "CH3CHOH", "formula": "C2H5O", "face": "Ir(111)", "about": "Part of a network of reactions for the thermal atomic layer deposition of Ir on itself. The slab was cut from the crystal at rev-vdW-DF2's lattice (a = 3.859 Å), and is 11.1 Å thick, with its lowest 67% of atoms held. In rev-vdW-DF2's tests of this slab with Cl, CO and an adatom, a finer k-mesh than the energies' moved an energy of adsorption by up to 0.02 eV (1.0%), a wider cell (where the site was the same) by 0.05 eV (2.3%), and more held layers by 0.06 eV (2.9%), where the percentages are of those energies' mean size.", "method": "Plane-wave PAW DFT. rev-vdW-DF2 made the structures and vibrations, from starts that learned potentials proposed, and r²SCAN+rVV10, optB88-vdW and RPBE are single points on those structures. optB88-vdW is close kin to rev-vdW-DF2, so their agreement shows little, and RPBE has no dispersion, so it binds large fragments too weakly. A star marks what is adsorbed. Each fragment is alone in its cell on a clean face, where a film that grows is crowded and rough. Energies are electronic, with no zero-point energy unless they say so. The slab is Ir96, with its lowest 64 atoms held, in a cell of 1.03 nm² by 27.5 Å, with a dipole correction. Its k-mesh is 2×2 shifted for structures and 3×3 shifted for energies, which are extrapolated from a Gaussian smearing of 0.2 eV. Each energy had a search for lower electronic states. rev-vdW-DF2's also tested for a magnet, and the other methods have spin only where it found one. Free molecules and solids were relaxed in rev-vdW-DF2 too, in cells and meshes of their own, and each method has one cutoff for them and the slab. Atoms count as bonded within 1.22 times the sum of their covalent radii plus 0.1 Å, and hollows of different stacking aren't told apart. Wavenumbers are with the slab held still, so by the reduced mass the stretch of a bond to one of its atoms is too low, by up to about half where that atom is much the lighter.", "search": "The learned potential PET-MAD relaxed 112 starts, which were made by docking it at random sites. It then tried 64 changes to the lowest. Another learned potential relaxed 144 more starts. DFT relaxed 4 of the proposed structures.", "known_errors": ["Against 9 binding energies of H, O and small molecules on Ru, Rh and Ir, derived from measurements, the mean absolute error was 0.33 eV (29% of the mean size) in rev-vdW-DF2, 0.49 (43%) in r²SCAN+rVV10, 0.33 (29%) in optB88-vdW and 0.29 (25%) in RPBE. In rev-vdW-DF2, all of them were too strong. RPBE's error is mostly that of NH₃ and two alkanes, which it binds too weakly or not at all. In rev-vdW-DF2, 7 differences between them of over 0.2 eV (0.61 on average) were 25% off, and 100% had the right sign. So rev-vdW-DF2 missed our pass mark (0.2 eV and 25%, with differences under 50% off and 85% right in sign). Trends between faces are barely tested. No measured case had a halogen, a precursor or a large ligand, or was on Mo or a compound.", "A random 75 early fragments were searched again, about three times as hard and from another seed. In rev-vdW-DF2 that found a state over 0.1 eV lower (3% of a mean formation energy) in 6 of them, by at most 0.8 eV. The larger ones among them had had about 50 to 65 starts on PET-MAD, where later ones have 112."], "first_starts_that_became_something_else_on_PET-MAD": {"CH2CHOH* + H*": 4, "CH3CHO* + H*": 1}, "formation_energy_eV": {"reaction": "2 CH4(g) + H2O(g) → CH3CHOH* + 2.5 H2(g)", "rev-vdW-DF2": 1.14, "r²SCAN+rVV10": 1.11, "optB88-vdW": 1.12, "RPBE": 2.34, "range": "1.23 eV, 86% of their mean size (0.03 eV without RPBE)", "signs": "agree"}, "in_rev-vdW-DF2": {"bonded": "C to 1 Ir; O to 1 Ir", "bonds_to_the_slab_Å": {"C5–Ir(s)": [2.1], "O7–Ir(s)": [2.23]}, "own_bonds_Å": {"C1–H2": 1.1, "C1–H3": 1.1, "C1–H4": 1.1, "C1–C5": 1.51, "C5–H6": 1.1, "C5–O7": 1.49, "O7–H8": 0.98}, "bader_charge_e": -0.05, "bader_charges_e": {"C1": 0.01, "H2": 0.01, "H3": 0.04, "H4": 0.01, "C5": 0.25, "H6": 0.04, "O7": -0.98, "H8": 0.56}, "work_function_eV": {"clean": 5.75, "with_it": 5.0}, "d_band_centre_of_the_bonded_atoms_when_clean_eV": -2.13, "largest_move_of_a_slab_atom_Å": 0.14, "wavenumbers_cm-1": "78 110 147 246 253 324 420 521 610 716 929 989 1019 1129 1206 1305 1346 1418 1421 2910 2958 2977 3016 3505", "poses_and_their_eV_above_it_on_the_structures_mesh": [["C to 1 Ir; O to 1 Ir", 0.0], ["C to 1 Ir; O to 1 Ir", 0.03]], "structure_Å": "C1 0.00 0.00 3.11; H2 0.81 0.68 2.80; H3 0.41 -1.02 3.14; H4 -0.33 0.27 4.13; C5 -1.17 0.04 2.15; H6 -1.99 -0.60 2.50; O7 -1.78 1.40 2.18; H8 -1.07 2.05 2.39; Ir(s) -0.81 -0.45 0.14; Ir(s) -2.18 1.89 0.05"}, "run_times": ["a search for a fragment's poses with the learned potential PET-MAD (104 atoms): 730 s on 16 vCPUs (AMD EPYC).", "relaxations with a learned potential, and not DFT (104 atoms): 27 s on one shared H100.", "rev-vdW-DF2 relaxation of a slab, 5 runs (96 to 104 atoms): 58 to 414 s each on 16 vCPUs (AMD EPYC, Intel Xeon).", "rev-vdW-DF2 single point on a slab, with a search for lower electronic states, 3 runs (96 to 104 atoms): 30 to 661 s each on 16 vCPUs (AMD EPYC).", "r²SCAN+rVV10 single point on a slab, with a search for lower electronic states, 2 runs (96 to 104 atoms): 206 to 262 s each on 16 vCPUs (AMD EPYC).", "optB88-vdW single point on a slab, with a search for lower electronic states, 2 runs (96 to 104 atoms): 52 to 97 s each on 16 vCPUs (AMD EPYC).", "RPBE single point on a slab, with a search for lower electronic states, 2 runs (96 to 104 atoms): 39 to 114 s each on 16 vCPUs (AMD EPYC).", "rev-vdW-DF2 force constants of an adsorbate by finite differences in the DFT code, 2 runs (104 atoms): 855 to 904 s each on 16 vCPUs (AMD EPYC)."]}